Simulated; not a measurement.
{"material": "La₃Se₄ on Ge(001)", "family": "metallic compounds on silicon and germanium", "design": {"semiconductor": "Ge", "face": "(001)", "contact": "La3Se4"}, "name": "La₃Se₄ on Ge(001)", "semiconductor": "Ge", "semiconductor_face": "(001)", "contact": "La3Se4", "contact_structure": "relaxed from COD 1537932", "contact_space_group": "I-43d", "spin": "none, so any magnetic order is left out", "terminating_element": null, "segregated_element": null, "method": "Periodic cells of alternating semiconductor and contact, each with two interfaces and its own orientation of the contact, which takes the strain. The learned potential PET-MAD chose each cell's endings and arrangement. Our DFT code then relaxed all but the semiconductor's middle in r²SCAN (PAW, 480 eV). A barrier joins r²SCAN's Fermi level to the bulk's HSE06 band edges through the electrostatic potential in that middle, with spin–orbit coupling in the valence edge. It and the interface energy are means of the cell's two interfaces. The interface energy is against the bulk semiconductor and the strained contact, whose strain energy is the learned potential's, at the chemical potentials given, which are in the middle of any range that is left free, and against the pure element for any added atoms. That with no reservoir has each cell at the potentials that favour it least, of those that the two crystals allow. A relaxation has settled once its forces are under 0.12 eV/Å and the next step promises under 0.03 eV, or once they are under 0.35 eV/Å and two steps have gained under 0.03 eV.", "check_against_measurements": {"summary": "This method failed its comparison with measurements on such contacts. Against published barriers of 12 compound contacts on Si and Ge, half of them sputtered nitrides and most with one reading, it was 0.30 eV off (root mean square). The difference between two contacts was 0.36 eV off, which is worse than the 0.26 eV of predicting none, and had the right sign in only 7 of 18 pairs that differ by 0.2 eV or more. Three of the nitrides, including the worst miss, had an amorphous layer at the interface, which the calculation lacks, but it fails without them too. SiGe and interface energies are unchecked. So these values are this method's, and aren't known to be a real contact's.", "properties": {}}, "known_limit": "In the comparison with measurements, six of the seven contacts on Ge whose electron barriers were calculated under 0.35 eV measure 0.49 to 0.60 eV. So a low calculated electron barrier on Ge, or a high one for holes, is probably not a real contact's.", "notes": ["with one cell, the barrier is that of the arrangement found, and another search could give a different one", "every interface is clean and at 0 K; the search lets the outer 3 to 4 Å of each crystal mix, which for a reactive metal can take up most or all of the contact, as that may be only 11 Å thick", "the search is short and can miss the lowest arrangement, and the barriers have no image lowering or band bending", "the k-mesh is shifted to leave out the zone's centre, so states at a band's very edge aren't sampled; a negative barrier means that the Fermi level lies in the band, and its size is rough", "VASP supplied the band edges' small steps from the k-mesh to the true extrema, and the spin–orbit shift"], "caution": "Some of these results are doubtful; see the notes after them.", "electron_barrier_eV": 0.24, "hole_barrier_eV": 0.41, "hse06_band_gap_eV": 0.65, "interface_energy_J_per_m2": 0.74, "interface_energy_with_no_reservoir_J_per_m2": 1.2, "values_are": "means over the cells", "cells_without_a_result": 0, "barrier_standard_error_eV": 0.14, "barrier_standard_error_is": "from the 0.14 eV by which such a contact's cells usually scatter", "chemical_potentials_against_the_elements_eV": {"Ge": 0.0, "La": -2.69, "Se": -2.02}, "cells": [{"contact_face": "(100)", "contact_strains_percent": [-1.4, -1.4], "area_angstrom2": 80.5, "formula": "Ge75La19Se23", "electron_barrier_eV": 0.24, "hole_barrier_eV": 0.41, "interface_energy_J_per_m2": 0.74, "rough_electron_barriers_at_the_semiconductors_upper_and_lower_faces_from_the_field_in_its_middle_eV": [0.11, 0.37], "k_mesh": [4, 4, 1], "largest_force_eV_per_angstrom": 0.09, "relaxation_settled": true, "thickest_mixed_layer_angstrom": 0.0, "contact_atoms": 42, "contact_atoms_over_3.6_angstrom_from_the_semiconductors": 30, "structure_from_the_learned_potential": {"lattice_angstrom": [[4.013, 8.027, 0.0], [-8.027, 4.013, 0.0], [-0.352, -3.776, 35.97]], "species": ["Se", "Se", "La", "Se", "Se", "La", "La", "Se", "Se", "La", "Ge", "Ge", "Ge", "Ge", "Ge", "Ge", "Ge", "Ge", "Ge", "Ge", "Ge", "Ge", "Ge", "Ge", "Ge", "Ge", "Ge", "Ge", "Ge", "Ge", "Ge", "Ge", "Ge", "Ge", "Ge", "Ge", "Ge", "Ge", "Ge", "Ge", "Ge", "Ge", "Ge", "Ge", "Ge", "Ge", "Ge", "Ge", "Ge", "Ge", "Ge", "Ge", "Ge", "Ge", "Ge", "Ge", "Ge", "Ge", "Ge", "Ge", "Ge", "Ge", "Ge", "Ge", "Ge", "Ge", "Ge", "Ge", "Ge", "Ge", "Ge", "Ge", "Ge", "Ge", "Ge", "Ge", "Ge", "Ge", "Ge", "Ge", "Ge", "Ge", "Ge", "Ge", "Ge", "La", "La", "Se", "La", "Se", "Se", "La", "Se", "Se", "La", "La", "Se", "Se", "La", "Se", "Se", "La", "La", "Se", "Se", "La", "Se", "Se", "La", "La", "Se", "Se", "La", "Se", "Se", "La", "La"], "cartesian_positions_angstrom": [[-2.528, 10.615, -13.934], [-0.899, 1.206, -13.906], [-3.725, 1.909, -13.189], [-0.325, 7.016, -13.241], [-2.954, 4.767, -13.257], [-0.226, 4.098, -12.182], [-3.052, 7.62, -12.131], [-5.757, 6.152, -11.888], [2.57, 5.562, -11.766], [-7.76, 3.925, -11.313], [-1.286, 10.015, -10.203], [-2.514, 2.066, -10.153], [-1.424, 5.98, -9.966], [1.194, 6.015, -9.655], [-6.818, 6.182, -9.624], [-1.819, 8.086, -8.643], [1.946, 8.151, -8.61], [-1.982, 3.981, -8.583], [-5.921, 3.988, -8.632], [1.98, 4.075, -8.357], [-3.984, 11.975, -7.212], [-3.888, 8.055, -7.181], [-3.973, 4.098, -7.136], [0.039, 8.06, -7.045], [-0.052, 3.944, -6.998], [0.004, 10.101, -5.686], [-4.003, 6.072, -5.697], [-4.009, 10.023, -5.708], [-0.001, 1.91, -5.672], [-0.01, 6.014, -5.66], [2.007, 6.02, -4.257], [-2.007, 2.007, -4.257], [-2.007, 6.02, -4.257], [-2.007, 10.033, -4.257], [-6.02, 6.02, -4.257], [2.007, 8.027, -2.838], [-2.007, 4.013, -2.838], [-2.007, 8.027, -2.838], [-6.02, 4.013, -2.838], [-6.02, 8.027, -2.838], [-4.013, 8.027, -1.419], [0.0, 0.0, -1.419], [0.0, 4.013, -1.419], [0.0, 8.027, -1.419], [-4.013, 4.013, -1.419], [-4.013, 10.033, 0.0], [0.0, 2.007, 0.0], [0.0, 6.02, 0.0], [0.0, 10.033, 0.0], [-4.013, 6.02, 0.0], [-2.007, 6.02, 1.419], [-2.007, 10.033, 1.419], [-6.02, 6.02, 1.419], [2.007, 6.02, 1.419], [-2.007, 2.007, 1.419], [-2.007, 8.027, 2.838], [-6.02, 4.013, 2.838], [-6.02, 8.027, 2.838], [2.007, 8.027, 2.838], [-2.007, 4.013, 2.838], [0.0, 4.013, 4.257], [0.0, 8.027, 4.257], [-4.013, 4.013, 4.257], [-4.013, 8.027, 4.257], [0.0, 0.0, 4.257], [-0.092, 6.013, 5.658], [0.115, 10.035, 5.664], [-4.093, 6.023, 5.689], [-3.942, 10.031, 5.67], [-0.019, 2.007, 5.744], [1.973, 6.013, 6.948], [-1.854, 10.008, 7.039], [-2.116, 6.006, 7.112], [-6.06, 6.014, 7.193], [-1.997, 2.067, 7.265], [-5.855, 3.924, 8.536], [-1.953, 8.017, 8.492], [1.865, 7.892, 8.515], [1.905, 4.132, 8.501], [-2.15, 4.168, 8.76], [-3.974, 11.184, 9.508], [-4.013, 8.592, 9.75], [-0.004, 4.659, 10.082], [-0.085, 7.402, 10.069], [-4.204, 4.071, 10.399], [-1.995, 1.939, 10.956], [-5.664, 6.788, 11.659], [-7.517, 4.363, 11.66], [-2.155, 9.504, 11.937], [-2.909, 6.717, 12.86], [-5.11, 9.468, 12.952], [0.004, 6.062, 13.074], [0.647, 8.98, 13.58], [-0.778, 3.25, 13.654], [-3.595, 4.081, 14.303], [3.489, 8.119, 14.43], [-2.111, 10.391, 15.002], [-5.956, 5.842, 15.003], [-4.056, 8.105, 15.497], [-1.756, 6.224, 16.051], [1.674, 6.026, 16.082], [-0.068, 3.64, 16.625], [-0.02, 8.613, 16.633], [-0.911, 0.818, 17.375], [-3.184, 3.429, 17.275], [-6.037, 4.135, 17.812], [-2.759, 9.276, 18.287], [-5.342, 7.005, 18.319], [-2.507, 6.159, 19.015], [2.437, 6.109, 19.019], [-0.135, 4.415, 19.564], [0.059, 7.856, 19.571], [-2.025, 2.116, 20.134], [-7.779, 4.205, 20.666], [-4.293, 4.033, 20.646], [-2.032, 9.646, 21.234], [-6.05, 6.627, 21.279]]}, "structure_relaxed_in_r2scan": {"lattice_angstrom": [[4.013, 8.027, 0.0], [-8.027, 4.013, 0.0], [-0.777, -3.812, 36.064]], "species": ["Se", "Se", "La", "Se", "Se", "La", "La", "Se", "Se", "La", "Ge", "Ge", "Ge", "Ge", "Ge", "Ge", "Ge", "Ge", "Ge", "Ge", "Ge", "Ge", "Ge", "Ge", "Ge", "Ge", "Ge", "Ge", "Ge", "Ge", "Ge", "Ge", "Ge", "Ge", "Ge", "Ge", "Ge", "Ge", "Ge", "Ge", "Ge", "Ge", "Ge", "Ge", "Ge", "Ge", "Ge", "Ge", "Ge", "Ge", "Ge", "Ge", "Ge", "Ge", "Ge", "Ge", "Ge", "Ge", "Ge", "Ge", "Ge", "Ge", "Ge", "Ge", "Ge", "Ge", "Ge", "Ge", "Ge", "Ge", "Ge", "Ge", "Ge", "Ge", "Ge", "Ge", "Ge", "Ge", "Ge", "Ge", "Ge", "Ge", "Ge", "Ge", "Ge", "La", "La", "Se", "La", "Se", "Se", "La", "Se", "Se", "La", "La", "Se", "Se", "La", "Se", "Se", "La", "La", "Se", "Se", "La", "Se", "Se", "La", "La", "Se", "Se", "La", "Se", "Se", "La", "La"], "cartesian_positions_angstrom": [[-2.041, 10.724, -14.092], [-0.601, 1.214, -13.938], [-3.364, 1.977, -12.981], [0.091, 7.107, -13.302], [-2.513, 4.774, -13.402], [0.301, 4.304, -12.04], [-2.664, 7.543, -12.168], [-5.412, 6.075, -11.866], [3.154, 5.449, -12.142], [-7.445, 3.844, -11.453], [-1.188, 10.002, -10.102], [-2.495, 2.042, -10.009], [-1.475, 5.956, -9.844], [1.121, 6.073, -9.83], [-6.736, 6.14, -9.675], [-1.876, 8.06, -8.59], [1.878, 8.06, -8.566], [-2.033, 3.988, -8.498], [-5.936, 3.963, -8.57], [1.91, 4.152, -8.449], [-4.036, 11.968, -7.197], [-3.976, 8.07, -7.197], [-4.002, 4.07, -7.063], [-0.01, 8.054, -7.007], [-0.064, 3.94, -7.012], [-0.007, 10.076, -5.648], [-4.014, 6.087, -5.695], [-4.018, 10.017, -5.7], [-0.001, 1.921, -5.677], [-0.014, 5.998, -5.659], [2.007, 6.02, -4.257], [-2.007, 2.007, -4.257], [-2.007, 6.02, -4.257], [-2.007, 10.033, -4.257], [-6.02, 6.02, -4.257], [2.007, 8.027, -2.838], [-2.007, 4.013, -2.838], [-2.007, 8.027, -2.838], [-6.02, 4.013, -2.838], [-6.02, 8.027, -2.838], [-4.013, 8.027, -1.419], [0.0, 0.0, -1.419], [0.0, 4.013, -1.419], [0.0, 8.027, -1.419], [-4.013, 4.013, -1.419], [-4.013, 10.033, 0.0], [0.0, 2.007, 0.0], [0.0, 6.02, 0.0], [0.0, 10.033, 0.0], [-4.013, 6.02, 0.0], [-2.007, 6.02, 1.419], [-2.007, 10.033, 1.419], [-6.02, 6.02, 1.419], [2.007, 6.02, 1.419], [-2.007, 2.007, 1.419], [-2.007, 8.027, 2.838], [-6.02, 4.013, 2.838], [-6.02, 8.027, 2.838], [2.007, 8.027, 2.838], [-2.007, 4.013, 2.838], [0.0, 4.013, 4.257], [0.0, 8.027, 4.257], [-4.013, 4.013, 4.257], [-4.013, 8.027, 4.257], [0.0, 0.0, 4.257], [-0.083, 6.014, 5.662], [0.106, 10.037, 5.656], [-4.08, 6.022, 5.676], [-3.953, 10.034, 5.667], [-0.013, 2.001, 5.73], [1.977, 6.012, 6.963], [-1.866, 10.025, 7.023], [-2.108, 6.009, 7.105], [-6.046, 5.999, 7.17], [-1.995, 2.078, 7.243], [-5.837, 3.93, 8.542], [-1.976, 8.04, 8.463], [1.85, 7.907, 8.525], [1.911, 4.112, 8.495], [-2.158, 4.171, 8.757], [-3.966, 11.196, 9.479], [-4.012, 8.614, 9.734], [0.015, 4.696, 10.066], [-0.115, 7.405, 10.039], [-4.215, 4.156, 10.434], [-1.936, 2.017, 10.955], [-5.692, 6.874, 11.675], [-7.502, 4.372, 11.644], [-2.144, 9.538, 11.902], [-2.915, 6.756, 12.865], [-5.106, 9.529, 12.97], [-0.002, 6.098, 12.944], [0.659, 9.009, 13.505], [-0.747, 3.268, 13.588], [-3.584, 4.115, 14.215], [3.482, 8.145, 14.395], [-2.086, 10.415, 14.982], [-5.962, 5.879, 14.951], [-4.044, 8.143, 15.517], [-1.74, 6.257, 16.022], [1.697, 6.049, 16.087], [-0.085, 3.658, 16.538], [0.048, 8.633, 16.534], [-0.879, 0.839, 17.379], [-3.162, 3.452, 17.221], [-6.017, 4.133, 17.742], [-2.778, 9.308, 18.299], [-5.313, 7.01, 18.255], [-2.466, 6.195, 19.015], [2.408, 6.106, 19.074], [-0.136, 4.387, 19.49], [0.064, 7.928, 19.461], [-2.012, 2.116, 20.114], [-7.805, 4.175, 20.678], [-4.268, 4.048, 20.542], [-2.028, 9.711, 21.283], [-6.035, 6.592, 21.236]]}}], "notes_on_the_results": {"notes": ["at electron barriers under 0.28 eV the Fermi level is inside r²SCAN's own conduction band, whose electrons may hold the barrier up", "the search could add or remove atoms at the chemical potentials given, as if from a reservoir, and the interface energy includes what that gained; had the two crystals been their only source, with pure elements left over, the same cells would give 1.20 J/m², or less if those elements reacted in turn"]}, "run_times": ["structure search with the learned potential PET-MAD, 2 runs (117 to 153 atoms): 775 to 789 s each on 16 vCPUs (AMD EPYC).", "r²SCAN relaxation in our DFT code (117 atoms): 507 s on 16 vCPUs (Intel Xeon).", "r²SCAN single point in our DFT code (117 atoms): 1,084 s on 16 vCPUs (AMD EPYC)."]}